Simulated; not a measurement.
{"series": "Zn(C2H5)(hfac)* → Zn(hfac)* + C2H5* (hfac is hexafluoroacetylacetonate, C5HO2F6), on the clean faces of conductors", "what_changes": "the face", "about": "These values are gathered from the members' own records, and the series may have further members that aren't given here. A pair of members is compared in the methods that have both. The methods disagree on it if two put it in opposite orders, each by more than any stated margin, and it's otherwise too close to tell if one is within that margin. Signs are counted likewise. A percentage is null where the mean size is within the margin. Agreement between methods doesn't show that they're right.", "quantities": [{"quantity": "the reaction's energy, in eV", "methods_and_checks": ["Plane-wave PAW DFT. rev-vdW-DF2 made the structures and vibrations, from starts that learned potentials proposed, and r²SCAN+rVV10, optB88-vdW and RPBE are single points on those structures. optB88-vdW is close kin to rev-vdW-DF2, so their agreement shows little, and RPBE has no dispersion, so it binds large fragments too weakly. A star marks what is adsorbed. Each fragment is alone in its cell on a clean face, where a film that grows is crowded and rough. Energies are electronic, with no zero-point energy unless they say so. Against 9 binding energies of H, O and small molecules on Ru, Rh and Ir, derived from measurements, the mean absolute error was 0.33 eV (29% of the mean size) in rev-vdW-DF2, 0.49 (43%) in r²SCAN+rVV10, 0.33 (29%) in optB88-vdW and 0.29 (25%) in RPBE. In rev-vdW-DF2, all of them were too strong. RPBE's error is mostly that of NH₃ and two alkanes, which it binds too weakly or not at all. In rev-vdW-DF2, 7 differences between them of over 0.2 eV (0.61 on average) were 25% off, and 100% had the right sign. So rev-vdW-DF2 missed our pass mark (0.2 eV and 25%, with differences under 50% off and 85% right in sign). Trends between faces are barely tested. No measured case had a halogen, a precursor or a large ligand, or was on Mo or a compound. In all 26 whole reactions that were checked against tabulated enthalpies (of metal halides, carbonyls and RuO₄), all four methods put the way from the gaseous precursor to the film too far uphill, by a mean 1.6 to 1.9 eV a molecule (47% to 57% of the mean size). Their spread doesn't show this error, and how it's shared among the steps is unknown."], "members": [{"member": "Cu(111)", "rev-vdW-DF2": 0.05, "r²SCAN+rVV10": 0.02, "optB88-vdW": 0.21, "RPBE": -0.39}, {"member": "Ir(111)", "rev-vdW-DF2": -0.32, "r²SCAN+rVV10": -0.21, "optB88-vdW": -0.33, "RPBE": -0.38}, {"member": "Rh(111)", "rev-vdW-DF2": -0.1, "r²SCAN+rVV10": -0.11, "optB88-vdW": -0.07, "RPBE": 0.09}, {"member": "Ru(0001)", "rev-vdW-DF2": -0.36, "r²SCAN+rVV10": -0.38, "optB88-vdW": -0.2, "RPBE": -0.08}], "agreement": {"margin": 0.05, "all methods but RPBE": {"on_each_member's_sign": {"agree": 3, "disagree": 0, "too_close_to_tell": 1}, "on_each_pair's_order": {"agree": 5, "disagree": 1}}, "all methods": {"on_each_member's_sign": {"agree": 2, "disagree": 2}, "on_each_pair's_order": {"agree": 2, "disagree": 3, "too_close_to_tell": 1}}, "r²SCAN+rVV10 against rev-vdW-DF2": {"on_each_member's_sign": {"agree": 3, "disagree": 0, "too_close_to_tell": 1}, "on_each_pair's_order": {"agree": 5, "disagree": 0, "too_close_to_tell": 1}, "mean_difference": 0.0125, "mean_absolute_difference_as_percent_of_the_mean_size": 20.5, "mean_absolute_difference_in_changes_between_members_as_percent_of_their_mean_size": 29.7}, "optB88-vdW against rev-vdW-DF2": {"on_each_member's_sign": {"agree": 3, "disagree": 0, "too_close_to_tell": 1}, "on_each_pair's_order": {"agree": 5, "disagree": 0, "too_close_to_tell": 1}, "mean_difference": 0.085, "mean_absolute_difference_as_percent_of_the_mean_size": 43.4, "mean_absolute_difference_in_changes_between_members_as_percent_of_their_mean_size": 44.1}, "RPBE against rev-vdW-DF2": {"on_each_member's_sign": {"agree": 2, "disagree": 1, "too_close_to_tell": 1}, "on_each_pair's_order": {"agree": 2, "disagree": 2, "too_close_to_tell": 2}, "mean_difference": -0.0075, "mean_absolute_difference_as_percent_of_the_mean_size": 116.9, "mean_absolute_difference_in_changes_between_members_as_percent_of_their_mean_size": 166.2}}}, {"quantity": "the barrier, as the rise from the reactants to the highest of them, the top and the products, in eV", "methods_and_checks": ["Plane-wave PAW DFT. rev-vdW-DF2 made the structures and vibrations, from starts that learned potentials proposed, and r²SCAN+rVV10, optB88-vdW and RPBE are single points on those structures. optB88-vdW is close kin to rev-vdW-DF2, so their agreement shows little, and RPBE has no dispersion, so it binds large fragments too weakly. A star marks what is adsorbed. Each fragment is alone in its cell on a clean face, where a film that grows is crowded and rough. Energies are electronic, with no zero-point energy unless they say so. Against 15 barriers of small molecules on Ru, Rh, Ir and NiAl, derived from measurements (three are those of functionals that match molecular beams, one of them RPBE), the mean absolute error was 0.41 eV (46% of the mean size) in rev-vdW-DF2, 0.50 (55%) in r²SCAN+rVV10, 0.35 (39%) in optB88-vdW and 0.16 (18%) in RPBE. On average rev-vdW-DF2 put the 7 from the gas 0.56 eV (77%) too low, the 5 splittings on the surface 0.29 eV (31%) too low and the 3 recombinations 0.28 eV (22%) too high. In rev-vdW-DF2, 29 differences between them of over 0.2 eV (0.87 on average) were 58% off, and 86% had the right sign. So rev-vdW-DF2 missed our pass mark (0.2 eV and 25%, with differences under 50% off and 85% right in sign). RPBE met it. Trends between faces are barely tested. No measured case had a halogen, a precursor or a large ligand, or was on Mo or a silicide. In all 26 whole reactions that were checked against tabulated enthalpies (of metal halides, carbonyls and RuO₄), all four methods put the way from the gaseous precursor to the film too far uphill, by a mean 1.6 to 1.9 eV a molecule (47% to 57% of the mean size). Their spread doesn't show this error, and how it's shared among the steps is unknown."], "members": [{"member": "Cu(111)", "rev-vdW-DF2": 0.22, "r²SCAN+rVV10": 0.22, "optB88-vdW": 0.31, "RPBE": 0.0}, {"member": "Ir(111)", "rev-vdW-DF2": 0.13, "r²SCAN+rVV10": 0.16, "optB88-vdW": 0.13, "RPBE": 0.12}, {"member": "Rh(111)", "rev-vdW-DF2": 0.13, "r²SCAN+rVV10": 0.12, "optB88-vdW": 0.14, "RPBE": 0.13}, {"member": "Ru(0001)", "note": "On the lowest proposed path DFT found no saddle, and its start relaxed straight to the products.", "rev-vdW-DF2": 0.21, "r²SCAN+rVV10": 0.1, "optB88-vdW": 0.33, "RPBE": 0.54}], "agreement": {"margin": 0.05, "all methods but RPBE": {"on_each_member's_sign": {"agree": 4, "disagree": 0}, "on_each_pair's_order": {"agree": 2, "disagree": 1, "too_close_to_tell": 3}}, "all methods": {"on_each_member's_sign": {"agree": 3, "disagree": 0, "too_close_to_tell": 1}, "on_each_pair's_order": {"agree": 0, "disagree": 4, "too_close_to_tell": 2}}, "r²SCAN+rVV10 against rev-vdW-DF2": {"on_each_member's_sign": {"agree": 4, "disagree": 0}, "on_each_pair's_order": {"agree": 2, "disagree": 1, "too_close_to_tell": 3}, "mean_difference": -0.0225, "mean_absolute_difference_as_percent_of_the_mean_size": 21.7, "mean_absolute_difference_in_changes_between_members_as_percent_of_their_mean_size": 122.9}, "optB88-vdW against rev-vdW-DF2": {"on_each_member's_sign": {"agree": 4, "disagree": 0}, "on_each_pair's_order": {"agree": 4, "disagree": 0, "too_close_to_tell": 2}, "mean_difference": 0.055, "mean_absolute_difference_as_percent_of_the_mean_size": 31.9, "mean_absolute_difference_in_changes_between_members_as_percent_of_their_mean_size": 125.7}, "RPBE against rev-vdW-DF2": {"on_each_member's_sign": {"agree": 3, "disagree": 0, "too_close_to_tell": 1}, "on_each_pair's_order": {"agree": 2, "disagree": 2, "too_close_to_tell": 2}, "mean_difference": 0.025, "mean_absolute_difference_as_percent_of_the_mean_size": 81.2, "mean_absolute_difference_in_changes_between_members_as_percent_of_their_mean_size": 474.3}}}]}